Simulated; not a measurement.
{"formula": "MgO", "space_group": "Fm-3m", "property": "point defect", "of": {"defect": "S on O's site"}, "method": {"name": "HSE06 supercell at one k-point, with the atoms relaxed from where r²SCAN left them after a search in PBEsol, and corrected for its size, with r²SCAN's changes of energy in a larger supercell of 160 atoms", "program": "VASP 6.6.1, with our DFT code for the band gap and the permittivities, and pydefect 0.10.1 for the correction", "known_error": "This sort of defect wasn't checked systematically, but donors' levels deeper than 0.1 eV were 0.3 eV from measured ones on average, and anion vacancies' 0.5 eV; it binds localised holes less deeply than our study in r²SCAN, by up to 2 eV in the widest gaps; those tests had no larger supercell and no relaxation in the hybrid."}, "notes": ["No charge more positive than +4 was calculated, though it may reach one, so a level may be missing. An electron that might trap itself beside it wasn't sought. Only the nearest neighbours are listed, so longer bonds may be left out.", "The remaining notes are on the crystal's structure and ground state.", "The gap in r²SCAN is typically 20 to 30% too narrow, by our tests."], "caution": "Some of these results are doubtful; see the notes after them.", "structure": {"cell": {"a": 4.204}, "sites": [["Mg", "4a", 0, 0, 0], ["O", "4b", 0.5, 0.5, 0.5]], "relaxed_in": "r²SCAN", "starting_structure": "a measured one from the Crystallography Open Database"}, "values": {"host_band_gap_eV": 6.54, "stable_charges": [4, 1, 0], "further_charges_may_be_stable": true, "transition_levels": [{"charges": "+4/+1", "above_valence_band_eV": 0.46, "below_conduction_band_eV": 6.08}, {"charges": "+1/0", "above_valence_band_eV": 0.65, "below_conduction_band_eV": 5.89}], "capture_of_a_carrier": {"charge_before": 1, "captures": "electron", "zero_phonon_line_eV": 5.89, "relaxation_energy_eV": 0.95, "mean_phonon_energy_meV": 73, "huang_rhys_factor": 13.1, "classical_barrier_to_nonradiative_capture_eV": 6.42, "emission_peak_if_radiative_eV": 4.94, "emission_width_at_300_K_eV": 0.66}}, "ground_state": {"method": "r²SCAN", "program": "our DFT code", "energy_above_hull_meV_per_atom": 0, "magnetic_order": "none"}, "notes_on_the_results": {"notes": ["Charges from +4 to −2 were calculated, in a supercell of 78 atoms whose images lie 9.9 Å apart. There, at one mean-value k-point, away from Γ, VASP relaxed 21 defect structures with PBEsol, and then, with r²SCAN, the best at each charge that the defect held. A relaxation stops, often at its first step in the second functional, once it is predicted to gain under 4 meV more in the first or 8 meV in the second, and that gain is counted. One that runs out of steps may have up to 50 meV left. The size correction (after Kumagai and Oba) uses a static permittivity of 9.8.", "VASP then relaxed the perfect cell and six of the defect's structures in HSE06, on the same lattice. The perfect cell's atoms hardly moved. The valence-band top is the perfect cell's highest level, moved by r²SCAN's step from its k-point to the true top, and the gap of 6.5 eV is HSE06's by our DFT code.", "With r²SCAN, VASP also relaxed the states that are stable or nearly so in a larger supercell, of 160 atoms whose images lie 12.6 Å apart, and corrected them likewise. That changed their energies by −0.05 eV at +1 and −0.04 eV at 0. HSE06 wasn't run in that cell, and its energies at those charges are given the same changes.", "As the Fermi level rises through the gap, the defect's charge goes from +4 to +1, then 0. (+4/+1) lies 0.46 eV above the valence-band top and 6.08 eV below the conduction-band bottom. It takes more than one electron at once (negative U), and there the charge +3 lies 0.93 eV higher and +2 lies 0.56 eV higher. (+1/0) lies 0.65 eV above the valence-band top and 5.89 eV below the conduction-band bottom. No negative state was found to be stable in the gap.", "Counting from the valence-band top, the study from r²SCAN's energies, in the same gap, has (+1/0) at 1.17 eV. That study's energy at a charge of +1 isn't plain r²SCAN's, whose self-interaction tends to spread a carrier. The trapped hole's energy is taken from its orbital, as calculated in the same structure without that carrier.", "At a charge of 0, it has 6 Mg at 2.28 Å, where O had 6 Mg at 2.10 Å. At a charge of +1, with one unpaired electron and 45% of the atoms' spin on one S, it has 6 Mg at 2.31 Å, where O had 6 Mg at 2.10 Å. At a charge of +4, it has 2 O at 1.60 Å and 1 Mg at 2.21 Å, where O had 6 Mg at 2.10 Å, and lies 1.6 Å off the site, and one Mg atom has moved 1.2 Å away from the defect's site.", "The defect's own relaxation in HSE06 gained 2.85 eV at +4, 0.12 eV at +3, 0.11 eV at +2, 0.02 eV at +1 and 0.00 eV at 0. With self-interaction taken out, the study in r²SCAN traps a hole 1.17 eV from the valence-band top, at a charge of +1. Methods can differ by half an eV or more on such a carrier, even on one structure.", "At a charge of +1 the defect can capture an electron from the conduction-band bottom, which frees 5.89 eV. The atoms then move, by 1.1 amu^½ Å in mass-weighted distance, and give 0.95 eV to phonons, so the emission peaks at 4.94 eV. Of that relaxation, 0.48 eV is the correction for the cell's size, mostly for the ions' polarisation beyond it. The motion and its forces are only those within the cell. By the forces that set off that motion, the phonons' mean energy is 73 meV, and so the Huang–Rhys factor is 13. That makes the band 0.62 eV wide at half its height in the cold, and 0.66 eV at 300 K. The two states' parabolas cross 6.4 eV up, which is the classical barrier to capture without light. Any error in HSE06's gap passes into these energies. Stiff modes rule the phonons' mean energy, so the Huang–Rhys factor is a lower bound. In our one test, HSE06 put the emission of C in GaN 0.6 eV too low.", "HSE06 often makes so wide a gap too narrow, by a few tenths of an eV or, in the widest, by over 2 eV, so levels may lie further from one edge or both than is given, and one just inside the true gap may be missed.", "The remaining notes are on the crystal's structure and ground state.", "Learned potentials relaxed some other structures of this formula and put them higher, and DFT didn't calculate them, so one may still be lower."]}, "run_times": {"this_property": ["Our DFT code, r²SCAN single point (2 atoms, 8×8×8 k-mesh): 4 s on 4 vCPUs (Intel Xeon).", "Our DFT code, HSE06 single point (2 atoms, 7×7×7 k-mesh): 2 s on 16 vCPUs (Intel Xeon).", "Our DFT code, r²SCAN single point with band energies (2 atoms, 10×10×10 k-mesh, bands at 4 k-points): 6 s on 4 vCPUs (Intel Xeon).", "Our DFT code, r²SCAN DFPT Γ-point phonons, permittivity and Born charges with their ground state (2 atoms, 8×8×8 k-mesh, 8×8×8 k-mesh for the density and further k-points of its own for the field's response): 7 s on 4 vCPUs (Intel Xeon).", "pydefect, finite-size charge corrections, 37 runs: 2 to 5 s each on 4 vCPUs (AMD EPYC), summing to 97 s.", "Its runs, timed or not, include those on the perfect crystal, and the semilocal search for the defect's structures."]}}